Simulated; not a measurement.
{"formula": "NbIn2", "space_group": "P4/mmm", "property": "Bader charges", "method": {"name": "r²SCAN, with Bader's analysis of the density", "program": "our DFT code", "known_error": "In our tests on over 100 crystals, our DFT code's and VASP's mean charges of an element differed by 0.01 e in the median, and by about 0.3 e at most, in perchlorates, where our DFT code's match a calculation with all the electrons."}, "notes": ["A Bader charge is not an oxidation state: in a salt it's usually smaller, and in an alloy it also counts how the atoms share the space.", "Our own script averages the atoms' charges, and gives any maximum of the density on a bond between two like atoms of a non-metal or metalloid to those atoms.", "Electrons between the atoms, as in an electride, count as an atom's unless the density has a maximum there."], "values": {"mean_charges_e": {"Nb": 0.4, "In": -0.2}, "mean_basin_volumes_Å3": {"Nb": 18.5, "In": 23.2}}, "structure": {"cell": {"a": 3.001, "c": 7.2}, "sites": [["Nb", "1a", 0, 0, 0], ["In", "2h", 0.5, 0.5, 0.3024]], "relaxed_in": "r²SCAN", "starting_structure": "a calculated one from the Alexandria database"}, "ground_state": {"method": "r²SCAN", "program": "our DFT code", "energy_above_hull_meV_per_atom": 37, "magnetic_order": "none"}, "notes_on_the_results": {"notes": ["The remaining notes are on the crystal's structure and ground state.", "The crystal's relaxation began in space group Cmmm with 3 atoms in the primitive cell, and ended within 0.03 Å of the higher symmetry of space group P4/mmm."]}, "run_times": {"this_property": ["Our DFT code, r²SCAN single point with Bader charges (3 atoms, 3,388 k-points): 24 s on 4 vCPUs (AMD EPYC)."]}}